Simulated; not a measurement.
{"formula": "C7H10N2O5", "space_group": "P2_1", "property": "spin–orbit splittings at the band edges", "method": {"name": "r²SCAN with spin–orbit coupling", "program": "dft", "known_error": "In our tests on 11 semiconductors with no atom heavier than tellurium, r²SCAN's split-off energies were typically 5% under the measured ones (in Carrier and Wei, arXiv:cond-mat/0403409), while its gaps are usually too narrow, and its spin splittings have had only one test against measurement (Sakano et al., arXiv:1205.3005)."}, "notes": ["The bands, and so the gap, were made self-consistent with spin–orbit coupling, with no atom moved.", "Coordinates of k are in the reciprocal axes of the conventional cell.", "The remaining notes are on the crystal's structure and ground state.", "In a crystal of molecules, the gap in r²SCAN+rVV10 was typically 35 to 45% narrower than by G₀W₀ in our tests."], "structure": {"cell": {"a": 6.79, "b": 6.375, "c": 9.098, "beta": 100.21}, "sites": [["C", "2a", 0.1717, 0, 0.3192], ["C", "2a", 0.1845, 0.8599, 0.4571], ["C", "2a", 0.2082, 0.8823, 0.1797], ["C", "2a", 0.2378, 0.0385, 0.064], ["C", "2a", 0.2507, 0.0224, 0.9098], ["C", "2a", 0.2737, 0.244, 0.0939], ["C", "2a", 0.2883, 0.346, 0.2412], ["H", "2a", 0.0231, 0.0718, 0.297], ["H", "2a", 0.0802, 0.7804, 0.1424], ["H", "2a", 0.1522, 0.4306, 0.2538], ["H", "2a", 0.2223, 0.5193, 0.5602], ["H", "2a", 0.2496, 0.8747, 0.7229], ["H", "2a", 0.2991, 0.3465, 0.6867], ["H", "2a", 0.3139, 0.2411, 0.4589], ["H", "2a", 0.3411, 0.7827, 0.2064], ["H", "2a", 0.415, 0.4527, 0.2657], ["H", "2a", 0.4617, 0.109, 0.3628], ["O", "2a", 0.0816, 0.6966, 0.4433], ["O", "2a", 0.2265, 0.8486, 0.8305], ["O", "2a", 0.2987, 0.9226, 0.5737], ["O", "2a", 0.3049, 0.3508, 0.9737], ["O", "2a", 0.3357, 0.4283, 0.6031], ["N", "2a", 0.2896, 0.2067, 0.854], ["N", "2a", 0.3192, 0.1752, 0.3542]], "relaxed_in": "r²SCAN+rVV10", "starting_structure": "a measured one from the Crystallography Open Database"}, "values": {"r²SCAN_gap_without_the_coupling_eV": 4.76, "r²SCAN_gap_with_the_coupling_eV": 4.76, "valence_top_at": "Γ", "conduction_bottom_at": "near k = (0.5, 0.21, −0.42)", "valence_spin_splitting_meV": 0, "valence_spin_splitting_coefficient_α_eV_Å": "under 0.05", "conduction_spin_splitting_meV": 0}, "ground_state": {"method": "r²SCAN+rVV10", "program": "dft", "energy_above_hull_meV_per_atom": 235, "magnetic_order": "none"}, "notes_on_the_results": {"notes": ["Without the coupling, neither edge is a threefold level that lies clear of the other bands, so no split-off energy is given.", "Spins at the valence edge: the band's two branches lie within 1 meV of each other. Near Γ they have no splitting that is linear in k, or one with a coefficient under 0.05 eV Å.", "Spins at the conduction edge: the band's two branches lie within 1 meV of each other. The edge is a valley away from the k-points at which time reversal makes them meet, so it has no linear coefficient."]}, "run_times": {"this_property": ["r²SCAN single point (48 atoms, 24 k-points): 26 s on 4 vCPUs (Intel Xeon).", "r²SCAN single point (48 atoms, 96 k-points): 12 s on 16 vCPUs (AMD EPYC).", "r²SCAN single point with band energies, 2 runs (48 atoms, 24 k-points): 10 s (bands at 46 k-points) and 16 s (bands at 85 k-points) on 16 vCPUs (AMD EPYC).", "r²SCAN+SOC single point with band energies (48 atoms, 24 k-points, with a search for the band edges over many further k-points): 59 s on 16 vCPUs (AMD EPYC).", "Together these used 28 vCPU-minutes."]}}